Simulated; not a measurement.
{"formula": "WFe2Ni", "space_group": "I-4m2", "property": "magnetocrystalline anisotropy and orbital moments", "method": {"name": "r²SCAN with spin–orbit coupling, in the projected form, by second variation, summed by tetrahedra", "program": "dft", "known_error": "On 20 ferromagnetic metals in our tests, given their measured structures and orders, it had the measured easy direction for 16 and the anisotropy constant within a factor of two for 10, but another order can reverse its sign. r²SCAN has no unique form for spins that can tilt. On 60 random magnets with small cells, in the DFT code but with smearing, older PAW data and coarser k-meshes, the spin–orbit part in its multicollinear form, which we trust less, differed from the projected form's by a median of 21%, and had the other sign for 6. In the projected form, second variation came within 10% of self-consistent runs for 56 of the 58 of those that had both."}, "notes": ["The anisotropy field is 2K/M, the magnetic hardness is √(K/μ₀M²), and the bound on the energy product is for a coercivity as large as that field.", "With so heavy an element, second variation can be a third off a self-consistent result.", "The anisotropy is for 0 K, and includes the dipolar energy. We haven't tested the orbital moments against measurements.", "An element's sites are numbered as they come in the structure.", "The remaining notes are on the crystal's structure and ground state.", "r²SCAN puts the magnetic metals Cr, Fe and Co too low in energy beside many of their compounds, so one that has been made can seem unstable, most of all where that element is among its competing phases.", "r²SCAN can give a metal moments that are too large, or that the real one lacks, and can choose the wrong order."], "values": {"anisotropy_constant_MJ_per_m3": 4.2, "anisotropy_energy_meV_per_magnetic_atom": 0.63, "easy_axis": "c", "direction_is_clear_of_the_k_point_error": true, "anisotropy_field_T": 13, "magnetic_hardness_parameter": 2.87, "bound_on_the_energy_product_kJ_per_m3": 128, "spin_magnetisation_T": 0.8, "orbital_moments_μB": {"spins along c": {"W": 0.035, "Fe1": 0.093, "Fe2": 0.042, "Ni": 0.031}, "spins along a": {"W": 0.016, "Fe1": 0.056, "Fe2": 0.051, "Ni": 0.031}}}, "structure": {"cell": {"a": 3.701, "c": 7.058}, "sites": [["W", "2a", 0, 0, 0], ["Fe", "2b", 0, 0, 0.5], ["Fe", "2c", 0, 0.5, 0.25], ["Ni", "2d", 0, 0.5, 0.75]], "relaxed_in": "r²SCAN", "starting_structure": "a calculated one from the Alexandria database"}, "ground_state": {"method": "r²SCAN", "program": "dft", "energy_above_hull_meV_per_atom": 203, "magnetic_order": "ferromagnetic"}, "notes_on_the_results": {"notes": ["Spin–orbit coupling is added to the collinear state by second variation. In r²SCAN the spin moments within atomic spheres are W −0.46, Fe1 2.56, Fe2 1.74, Ni −0.21 μB. The magnetic atoms are taken to be those of Fe1 and Fe2.", "The easy axis is c. Spins at right angles to it, along a, cost 0.63 meV per magnetic atom more, so K = 4.20 MJ/m³, to within about 0.22 from the k-points and how they are summed.", "In meV per magnetic atom, the energy along a less that along c is made of +0.62 from spin–orbit coupling in second variation with smearing, +0.00 from removing the smearing and +0.02 from the dipolar fields between the atoms (without a sample's shape). Half the change in each element's spin–orbit energy is W +0.59, Fe +0.08, Ni −0.04. That splits what two elements cause together equally between them, and would add up to the first part if second order were exact.", "Orbital moments are means over a site's atoms, projected on orthogonalised (Löwdin) atomic orbitals, in second variation, and positive where parallel to the atom's spin.", "The dipolar part is summed over the spin density of the run without spin–orbit coupling. It leaves out each atom's field on itself, taking an atom to be all the points that lie nearest to it.", "In its projected form, r²SCAN sees the spin density only along the direction that is being tested, so a tilt of the spins away from that direction has no exchange field.", "The finest k-mesh has 6,912 points. The directions' energies are summed on it by tetrahedra, which have no smearing but converge more slowly with the k-mesh. The density, the spin and orbital moments and the elements' shares have a Gaussian smearing of 0.1 eV. The PAW data and the cutoff, of 561 eV, are the defaults of the DFT code."]}, "run_times": {"this_property": ["r²SCAN single point (4 atoms, 864 k-points, spin-polarised): 27 s on 4 vCPUs (Intel Xeon).", "NumPy and SciPy, dipolar sum over the spin density: 2 s on 4 vCPUs (Intel Xeon).", "r²SCAN single point with force-theorem magnetic anisotropy, continued from the converged state (4 atoms, 864 k-points, 6,912-point k-mesh for the non-self-consistent bands, spin-polarised): 2.5 min on 4 vCPUs (Intel Xeon).", "Together these used 12 vCPU-minutes."]}}